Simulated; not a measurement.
{"formula": "C10H8Br2N2Zn", "space_group": "P-1", "property": "effective masses", "method": {"name": "r²SCAN+rVV10 without spin–orbit coupling or phonons, as the bare bands' conductivity masses, averaged over each edge's carriers at 300 K", "program": "The DFT code and BoltzTraP2 26.3.1"}, "notes": ["A carrier's mass is the harmonic mean over directions.", "The distance to the next band is the least at one k-point, among the states within 0.1 eV of the edge.", "Values are capped at 50 mₑ. A heavier mass is only rough, and the interpolation's noise can make it far too light.", "Coordinates of k are in the reciprocal axes of the conventional cell.", "The remaining notes are on the crystal's structure and ground state.", "In a crystal of molecules, the gap in r²SCAN+rVV10 was typically 35 to 45% narrower than by G₀W₀ in our tests."], "caution": "Some of these results are doubtful; see the notes after them.", "values": {"electron_mass_mₑ": 5.1, "electron_masses_by_direction_mₑ": {"at 20° from c": 3.3, "at 12° from b": 4.8, "at 13° from the normal to the bc plane": 14}, "electron_density_of_states_mass_mₑ": 5.2, "effective_density_of_conduction_states_at_300_K_per_cm3": 2.9e+20, "conduction_bottom_at": "zone-boundary point k = (0.5, 0, −0.5)", "distance_to_the_next_conduction_band_eV": 0.03, "hole_mass_mₑ": 4.9, "hole_masses_by_direction_mₑ": {"along a": 1.7, "at 17° from [011]": "over 50", "at 7° from [01−1]": "over 50"}, "hole_density_of_states_mass_mₑ": 9.6, "effective_density_of_valence_states_at_300_K_per_cm3": 7.5e+20, "valence_top_at": "zone-boundary point k = (0, 0.5, −0.5)", "distance_to_the_next_valence_band_eV": 0.01}, "structure": {"cell": {"a": 7.838, "b": 8.866, "c": 9.177, "alpha": 116.08, "beta": 99.03, "gamma": 96.5}, "sites": [["N", "2i", 0.2007, 0.0293, 0.2375], ["N", "2i", 0.2745, 0.8025, 0.9624], ["H", "2i", 0.1008, 0.3756, 0.5286], ["H", "2i", 0.1356, 0.4796, 0.3162], ["H", "2i", 0.1468, 0.0841, 0.4665], ["H", "2i", 0.2072, 0.2863, 0.0554], ["H", "2i", 0.2806, 0.116, 0.8484], ["H", "2i", 0.3416, 0.568, 0.8386], ["H", "2i", 0.3691, 0.8974, 0.6084], ["H", "2i", 0.406, 0.6194, 0.6044], ["Zn", "2i", 0.2248, 0.7796, 0.1651], ["C", "2i", 0.1338, 0.2964, 0.4121], ["C", "2i", 0.1527, 0.3526, 0.2953], ["C", "2i", 0.1594, 0.1332, 0.3785], ["C", "2i", 0.1938, 0.2437, 0.1477], ["C", "2i", 0.2159, 0.0811, 0.1216], ["C", "2i", 0.2608, 0.956, 0.9698], ["C", "2i", 0.2926, 0.9932, 0.8429], ["C", "2i", 0.3269, 0.6864, 0.8348], ["C", "2i", 0.3423, 0.8707, 0.7082], ["C", "2i", 0.3621, 0.7158, 0.705], ["Br", "2i", 0.0472, 0.329, 0.7999], ["Br", "2i", 0.4686, 0.71, 0.2884]], "relaxed_in": "r²SCAN+rVV10", "starting_structure": "a measured one from the Crystallography Open Database"}, "ground_state": {"method": "r²SCAN+rVV10", "program": "dft", "energy_above_hull_meV_per_atom": 195, "magnetic_order": "none"}, "notes_on_the_results": {"notes": ["Holes, whose edge lies at the zone-boundary point k = (0, 0.5, −0.5): 1.69 mₑ along a, 80 at 17° from [011] and 180 at 7° from [01−1], with a harmonic mean of 4.91. Their density-of-states mass, with all bands and valleys, is 9.61 mₑ. At the edge's own wavevector, the next band lies 0.06 eV lower. Among the states within 0.1 eV of the edge, that vertical distance falls to about 0.01 eV.", "HSE06 puts the valence top near k = (0, 0.33, 0.33), so the holes' masses may differ from these.", "The remaining notes are on the crystal's structure and ground state.", "Its volume ends 6% smaller than in the measured structure from which it began. The calculation leaves out thermal and zero-point expansion."], "on_the_method": {"known_error": "We have no test on crystals of molecules or on bands as narrow as its electrons' and holes', whose masses depend strongly on the functional, and whose real carriers often hop as small polarons."}}, "run_times": {"this_property": ["r²SCAN+rVV10 single point with band energies, 6 runs (46 atoms, 3×3×3 k-mesh): from 4 s (bands at 2 k-points) to 75 s (bands at 320 k-points) on 16 vCPUs, summing to 3.7 min.", "BoltzTraP2, band interpolation and Boltzmann transport (46 atoms, 10 bands, 437 irreducible k-points): 6 s on 4 vCPUs (AMD EPYC).", "Together these used 60 vCPU-minutes."]}}